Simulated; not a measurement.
{"series": "A free film of HfO2 with faces that come from the fluorite cube's {111}, 3 layers of cations thick, with its lattice free, bare", "what_changes": "the phase and its face", "about": "These values are gathered from the members' own records, and the series may have further members that aren't given here. A pair of members is compared in the methods that have both. The methods disagree on it if two put it in opposite orders, each by more than any stated margin, and it's otherwise too close to tell if one is within that margin. Signs are counted likewise. A percentage is null where the mean size is within the margin. Agreement between methods doesn't show that they're right.", "quantities": [{"quantity": "the mean surface energy of its two faces, in J/m²", "methods_and_checks": ["Single points, in VASP unless another code is named, on r²SCAN+rVV10 structures that the learned potential PET-MAD searched, at 0 K with static nuclei. One-shot HSE06 is HSE06's energy and levels on r²SCAN+rVV10's orbitals, without self-consistency. r²SCAN+rVV10's bare surface energies, as means over Wulff shapes, against 17 measured on oxides, nearly all by calorimetry on powders: 28% off on average (our mark is 25%), and 7 are too large in size; the changes between them are 79% off (mark 50%), and 37 of 49 go the right way. This missed our marks. The measurements disagree too: monoclinic ZrO2 has 3.45 J/m² by its heat of solution (Radha et al., 2009), and 1.93 by that of adsorbing water (Drazin and Castro, 2015). r²SCAN+rVV10's shifts of the outer atoms, against 18 from diffraction on TiO2, Al2O3, MgO and ZnO: 64% off on average (our mark is 40%), and 12 are too large in size; 16 of 18 have the right sign. This missed our marks. A search with twice the effort, from another seed, found a lower form, by over 0.02 J/m², in 0 of 40 bare films that keep their phase. The largest gain was 0.00 J/m², or 0% of their mean surface energy. The records give the forms so found, but a film with no such start may have missed as much."], "members": [{"member": "monoclinic (P2₁/c), (-111)", "r²SCAN+rVV10": 1.451, "r²SCAN": 1.227, "PBEsol": 1.128, "LDA": 1.3, "one-shot HSE06": 1.087, "HSE06": 1.083}, {"member": "monoclinic (P2₁/c), (111)", "r²SCAN+rVV10": 1.597, "r²SCAN": 1.378, "PBEsol": 1.288, "LDA": 1.48, "one-shot HSE06": 1.234, "HSE06": 1.23}, {"member": "polar orthorhombic (Pca2₁), (111)", "note": "Its faces have over 11 μC/cm² of uncancelled charge."}, {"member": "tetragonal (P4₂/nmc), (101)", "note": "It has left its phase, as it was cut, and its middle fits the cubic (Fm-3m) crystal."}], "agreement": {"margin": 0.02, "all methods": {"on_each_member's_sign": {"agree": 2, "disagree": 0}, "on_each_pair's_order": {"agree": 1, "disagree": 0}}, "r²SCAN against r²SCAN+rVV10": {"on_each_member's_sign": {"agree": 2, "disagree": 0}, "on_each_pair's_order": {"agree": 1, "disagree": 0}, "mean_difference": -0.222, "mean_absolute_difference_as_percent_of_the_mean_size": 14.5, "mean_absolute_difference_in_changes_between_members_as_percent_of_their_mean_size": 3.4}, "PBEsol against r²SCAN+rVV10": {"on_each_member's_sign": {"agree": 2, "disagree": 0}, "on_each_pair's_order": {"agree": 1, "disagree": 0}, "mean_difference": -0.316, "mean_absolute_difference_as_percent_of_the_mean_size": 20.7, "mean_absolute_difference_in_changes_between_members_as_percent_of_their_mean_size": 9.6}, "LDA against r²SCAN+rVV10": {"on_each_member's_sign": {"agree": 2, "disagree": 0}, "on_each_pair's_order": {"agree": 1, "disagree": 0}, "mean_difference": -0.134, "mean_absolute_difference_as_percent_of_the_mean_size": 8.8, "mean_absolute_difference_in_changes_between_members_as_percent_of_their_mean_size": 23.3}, "one-shot HSE06 against r²SCAN+rVV10": {"on_each_member's_sign": {"agree": 2, "disagree": 0}, "on_each_pair's_order": {"agree": 1, "disagree": 0}, "mean_difference": -0.364, "mean_absolute_difference_as_percent_of_the_mean_size": 23.9, "mean_absolute_difference_in_changes_between_members_as_percent_of_their_mean_size": 0.7}, "HSE06 against r²SCAN+rVV10": {"on_each_member's_sign": {"agree": 2, "disagree": 0}, "on_each_pair's_order": {"agree": 1, "disagree": 0}, "mean_difference": -0.368, "mean_absolute_difference_as_percent_of_the_mean_size": 24.1, "mean_absolute_difference_in_changes_between_members_as_percent_of_their_mean_size": 0.7}}}, {"quantity": "the film's energy over the compound's usual crystal, in meV per cation", "methods_and_checks": ["Single points, in VASP unless another code is named, on r²SCAN+rVV10 structures that the learned potential PET-MAD searched, at 0 K with static nuclei. One-shot HSE06 is HSE06's energy and levels on r²SCAN+rVV10's orbitals, without self-consistency. r²SCAN+rVV10's bare surface energies, as means over Wulff shapes, against 17 measured on oxides, nearly all by calorimetry on powders: 28% off on average (our mark is 25%), and 7 are too large in size; the changes between them are 79% off (mark 50%), and 37 of 49 go the right way. This missed our marks. The measurements disagree too: monoclinic ZrO2 has 3.45 J/m² by its heat of solution (Radha et al., 2009), and 1.93 by that of adsorbing water (Drazin and Castro, 2015). r²SCAN+rVV10's shifts of the outer atoms, against 18 from diffraction on TiO2, Al2O3, MgO and ZnO: 64% off on average (our mark is 40%), and 12 are too large in size; 16 of 18 have the right sign. This missed our marks. A search with twice the effort, from another seed, found a lower form, by over 0.02 J/m², in 0 of 40 bare films that keep their phase. The largest gain was 0.00 J/m², or 0% of their mean surface energy. The records give the forms so found, but a film with no such start may have missed as much."], "members": [{"member": "monoclinic (P2₁/c), (-111)", "r²SCAN+rVV10": 657.3, "r²SCAN": 555.9, "PBEsol": 511.3, "LDA": 589.1, "one-shot HSE06": 492.5, "HSE06": 490.7}, {"member": "monoclinic (P2₁/c), (111)", "r²SCAN+rVV10": 807.4, "r²SCAN": 696.5, "PBEsol": 651.2, "LDA": 748.3, "one-shot HSE06": 623.6, "HSE06": 621.7}, {"member": "polar orthorhombic (Pca2₁), (111)", "note": "Its faces have over 11 μC/cm² of uncancelled charge.", "r²SCAN+rVV10": 793.9, "r²SCAN": 701.7, "PBEsol": 657.2, "LDA": 734.8, "one-shot HSE06": 644.6, "HSE06": 642.9}, {"member": "tetragonal (P4₂/nmc), (101)", "note": "It has left its phase, as it was cut, and its middle fits the cubic (Fm-3m) crystal.", "r²SCAN+rVV10": 708.8, "r²SCAN": 636.8, "PBEsol": 581.5, "LDA": 624.7, "one-shot HSE06": 587.1, "HSE06": 585.9}], "agreement": {"margin": 5.0, "all methods": {"on_each_member's_sign": {"agree": 4, "disagree": 0}, "on_each_pair's_order": {"agree": 5, "disagree": 1}}, "r²SCAN against r²SCAN+rVV10": {"on_each_member's_sign": {"agree": 4, "disagree": 0}, "on_each_pair's_order": {"agree": 5, "disagree": 1}, "mean_difference": -94.1, "mean_absolute_difference_as_percent_of_the_mean_size": 12.7, "mean_absolute_difference_in_changes_between_members_as_percent_of_their_mean_size": 23.5}, "PBEsol against r²SCAN+rVV10": {"on_each_member's_sign": {"agree": 4, "disagree": 0}, "on_each_pair's_order": {"agree": 5, "disagree": 1}, "mean_difference": -142.0, "mean_absolute_difference_as_percent_of_the_mean_size": 19.1, "mean_absolute_difference_in_changes_between_members_as_percent_of_their_mean_size": 17.9}, "LDA against r²SCAN+rVV10": {"on_each_member's_sign": {"agree": 4, "disagree": 0}, "on_each_pair's_order": {"agree": 6, "disagree": 0}, "mean_difference": -67.6, "mean_absolute_difference_as_percent_of_the_mean_size": 9.1, "mean_absolute_difference_in_changes_between_members_as_percent_of_their_mean_size": 15.7}, "one-shot HSE06 against r²SCAN+rVV10": {"on_each_member's_sign": {"agree": 4, "disagree": 0}, "on_each_pair's_order": {"agree": 5, "disagree": 1}, "mean_difference": -155.0, "mean_absolute_difference_as_percent_of_the_mean_size": 20.9, "mean_absolute_difference_in_changes_between_members_as_percent_of_their_mean_size": 37.7}, "HSE06 against r²SCAN+rVV10": {"on_each_member's_sign": {"agree": 4, "disagree": 0}, "on_each_pair's_order": {"agree": 5, "disagree": 1}, "mean_difference": -157.0, "mean_absolute_difference_as_percent_of_the_mean_size": 21.1, "mean_absolute_difference_in_changes_between_members_as_percent_of_their_mean_size": 38.1}}}, {"quantity": "the film's gap, in eV", "methods_and_checks": ["Single points, in VASP unless another code is named, on r²SCAN+rVV10 structures that the learned potential PET-MAD searched, at 0 K with static nuclei. One-shot HSE06 is HSE06's energy and levels on r²SCAN+rVV10's orbitals, without self-consistency. The crystals' ionisation energies in HSE06, one-shot or self-consistent, against 9 from photoemission on oxides and GaN: 7% off on average (our mark is 10%), and 3 are too large in size; the changes between them are 71% off (mark 50%), and 24 of 27 go the right way. This missed our marks. A search with twice the effort, from another seed, found a lower form, by over 0.02 J/m², in 0 of 40 bare films that keep their phase. The largest gain was 0.00 J/m², or 0% of their mean surface energy. The records give the forms so found, but a film with no such start may have missed as much. One-shot gaps are wider than self-consistent ones by 10% in TiO2, 32% in CeO2, and within 5% of them in our other compounds that had both."], "members": [{"member": "monoclinic (P2₁/c), (-111)", "r²SCAN+rVV10": 4.37, "one-shot HSE06": 5.59, "HSE06": 5.48}, {"member": "monoclinic (P2₁/c), (111)", "r²SCAN+rVV10": 4.69, "one-shot HSE06": 5.92, "HSE06": 5.8}, {"member": "polar orthorhombic (Pca2₁), (111)", "note": "Its faces have over 11 μC/cm² of uncancelled charge.", "r²SCAN+rVV10": 3.95, "one-shot HSE06": 5.17, "HSE06": 4.97}, {"member": "tetragonal (P4₂/nmc), (101)", "note": "It has left its phase, as it was cut, and its middle fits the cubic (Fm-3m) crystal.", "r²SCAN+rVV10": 4.83, "one-shot HSE06": 6.02, "HSE06": 5.92}], "agreement": {"margin": 0.05, "all methods": {"on_each_member's_sign": {"agree": 4, "disagree": 0}, "on_each_pair's_order": {"agree": 6, "disagree": 0}}, "one-shot HSE06 against r²SCAN+rVV10": {"on_each_member's_sign": {"agree": 4, "disagree": 0}, "on_each_pair's_order": {"agree": 6, "disagree": 0}, "mean_difference": 1.21, "mean_absolute_difference_as_percent_of_the_mean_size": 27.2, "mean_absolute_difference_in_changes_between_members_as_percent_of_their_mean_size": 4.1}, "HSE06 against r²SCAN+rVV10": {"on_each_member's_sign": {"agree": 4, "disagree": 0}, "on_each_pair's_order": {"agree": 6, "disagree": 0}, "mean_difference": 1.08, "mean_absolute_difference_as_percent_of_the_mean_size": 24.3, "mean_absolute_difference_in_changes_between_members_as_percent_of_their_mean_size": 9.8}}}, {"quantity": "the crystal's ionisation energy through the film's faces, as their mean, in eV", "methods_and_checks": ["Single points, in VASP unless another code is named, on r²SCAN+rVV10 structures that the learned potential PET-MAD searched, at 0 K with static nuclei. One-shot HSE06 is HSE06's energy and levels on r²SCAN+rVV10's orbitals, without self-consistency. The crystals' ionisation energies in HSE06, one-shot or self-consistent, against 9 from photoemission on oxides and GaN: 7% off on average (our mark is 10%), and 3 are too large in size; the changes between them are 71% off (mark 50%), and 24 of 27 go the right way. This missed our marks. A search with twice the effort, from another seed, found a lower form, by over 0.02 J/m², in 0 of 40 bare films that keep their phase. The largest gain was 0.00 J/m², or 0% of their mean surface energy. The records give the forms so found, but a film with no such start may have missed as much. One-shot gaps are wider than self-consistent ones by 10% in TiO2, 32% in CeO2, and within 5% of them in our other compounds that had both."], "members": [{"member": "monoclinic (P2₁/c), (-111)", "r²SCAN+rVV10": 7.27, "one-shot HSE06": 8.01, "HSE06": 7.97}, {"member": "monoclinic (P2₁/c), (111)", "r²SCAN+rVV10": 7.37, "one-shot HSE06": 8.1, "HSE06": 8.07}, {"member": "polar orthorhombic (Pca2₁), (111)", "note": "Its faces have over 11 μC/cm² of uncancelled charge."}, {"member": "tetragonal (P4₂/nmc), (101)", "note": "It has left its phase, as it was cut, and its middle fits the cubic (Fm-3m) crystal."}], "agreement": {"margin": 0.05, "all methods": {"on_each_member's_sign": {"agree": 2, "disagree": 0}, "on_each_pair's_order": {"agree": 1, "disagree": 0}}, "one-shot HSE06 against r²SCAN+rVV10": {"on_each_member's_sign": {"agree": 2, "disagree": 0}, "on_each_pair's_order": {"agree": 1, "disagree": 0}, "mean_difference": 0.735, "mean_absolute_difference_as_percent_of_the_mean_size": 10.0, "mean_absolute_difference_in_changes_between_members_as_percent_of_their_mean_size": 10.0}, "HSE06 against r²SCAN+rVV10": {"on_each_member's_sign": {"agree": 2, "disagree": 0}, "on_each_pair's_order": {"agree": 1, "disagree": 0}, "mean_difference": 0.7, "mean_absolute_difference_as_percent_of_the_mean_size": 9.6, "mean_absolute_difference_in_changes_between_members_as_percent_of_their_mean_size": 0.0}}}, {"quantity": "the mean strain of the free lattice, in per cent", "methods_and_checks": ["Single points, in VASP unless another code is named, on r²SCAN+rVV10 structures that the learned potential PET-MAD searched, at 0 K with static nuclei. One-shot HSE06 is HSE06's energy and levels on r²SCAN+rVV10's orbitals, without self-consistency. It hasn't been checked against measurements. A search with twice the effort, from another seed, found a lower form, by over 0.02 J/m², in 0 of 40 bare films that keep their phase. The largest gain was 0.00 J/m², or 0% of their mean surface energy. The records give the forms so found, but a film with no such start may have missed as much."], "members": [{"member": "monoclinic (P2₁/c), (-111)", "r²SCAN+rVV10": -1.42}, {"member": "monoclinic (P2₁/c), (111)", "r²SCAN+rVV10": -2.05}, {"member": "polar orthorhombic (Pca2₁), (111)", "note": "Its faces have over 11 μC/cm² of uncancelled charge.", "r²SCAN+rVV10": -2.21}, {"member": "tetragonal (P4₂/nmc), (101)", "note": "It has left its phase, as it was cut, and its middle fits the cubic (Fm-3m) crystal.", "r²SCAN+rVV10": -4.51}]}]}